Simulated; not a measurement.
{"formula": "NbO2", "space_group": "I4_1/a", "property": "point defect", "of": {"defect": "N on O's site", "site": ["O", "16f", 0.0127, 0.3743, 0.9899]}, "method": {"name": "r²SCAN supercell at one k-point, searched from several starting structures in PBEsol, corrected for its size, and set against HSE06's band edges", "program": "VASP 6.6.1, with our DFT code for the band edges and the permittivity, and pydefect 0.10.1 for the correction", "known_error": "Twenty-four acceptors' levels were 0.26 eV from measured ones on average, and mostly too deep; formation energies were 0.5 eV off for Schottky and Frenkel pairs, nearly all in halides, and a like calculation of neutral oxygen vacancies was 0.8 eV off."}, "notes": ["Only the nearest neighbours are listed, so longer bonds may be left out. An element's sites are numbered in the order in which the structure lists them."], "caution": "Some of these results are doubtful; see the notes after them.", "values": {"stable_charges": null, "transition_levels": null, "formation_energy_with_fermi_level_at_valence_band_top_eV": null, "formation_energy_with_fermi_level_in_mid_gap_eV": null}, "structure": {"origin_choice": 2, "cell": {"a": 13.728, "c": 5.99}, "sites": [["Nb", "16f", 0.114, 0.1245, 0.4736], ["Nb", "16f", 0.1251, 0.3845, 0.2205], ["O", "16f", 0.0127, 0.3743, 0.9899], ["O", "16f", 0.0258, 0.3757, 0.5031], ["O", "16f", 0.125, 0.0129, 0.2573], ["O", "16f", 0.125, 0.0239, 0.7486]], "relaxed_in": "r²SCAN", "starting_structure": "a measured one from the Crystallography Open Database"}, "ground_state": {"method": "r²SCAN", "program": "our DFT code", "energy_above_hull_meV_per_atom": 0, "magnetic_order": "none"}, "notes_on_the_results": {"notes": ["Charges from +3 to −1 were calculated, in a supercell of 96 atoms whose images lie 10.2 Å apart. There, at one mean-value k-point, away from Γ, VASP relaxed 95 defect structures with PBEsol, and then, with r²SCAN, the best at each charge that the defect held. A relaxation stops, often at its first step in the second functional, once it is predicted to gain under 4 meV more in the first or 8 meV in the second, and that gain is counted. One that runs out of steps may have up to 50 meV left. The size correction (after Kumagai and Oba) uses a static permittivity of 22 to 35 by axis. Each of three sites of O had its own search through the charges. The numbers here are for the site O1, on which the defect costs least in PBEsol at a charge of −1. Of the four sites that O has, only three were calculated.", "The band edges are HSE06's, by our DFT code, 1.5 eV apart. Aligned by the mean electrostatic potential, HSE06's valence-band top lies 0.48 eV below r²SCAN's, and its conduction-band bottom 0.33 eV above r²SCAN's, whose gap is 0.70 eV with the supercell's settings. Unless it is said below, a deep level stays put while those edges move, so its depth changes by that edge's shift.", "The defect's levels aren't settled, since the perfect crystal itself gains by the distortion that the defect sets off.", "What follows is what came out all the same, and none of it is settled. Started from the distortion around one of the defect's states, the perfect supercell falls by 0.89 eV in PBEsol, and each state's energy may hold a gain of that kind. As the Fermi level rises through the gap, the defect's charge goes from +3 to −1. (+3/−1) isn't settled: at a charge of +2, its electron might trap itself in so polar a crystal, and no distortion that would trap it was calculated. Whatever that state's energy, the charges +3 and +1 cross 0.84 eV above the valence-band top and 0.66 eV below the conduction-band bottom. The charge of +3 may not be stable at all, since the state at a charge of 0 may lie lower. The charge of −1 may not be stable at all, since the state at a charge of +2 may lie lower.", "At a charge of −1, it has 3 Nb at 1.92 to 2.07 Å, where O had 3 Nb at 2.01 to 2.08 Å. At a charge of +3, it has 3 Nb at 1.92 to 2.06 Å, where O had 3 Nb at 2.01 to 2.08 Å.", "Formation energy, not settled: 0.88 eV with the Fermi level in mid-gap (−1.37 eV at the valence-band top and 0.26 eV at the conduction-band bottom), under the conditions of growth that favour the defect most, with chemical potentials, counted from the elements at 0 K, of −1.38 eV for N and −3.54 eV for O, in equilibrium with solid Nb₁₂O₂₉ from the Materials Project and solid NbN from the Materials Project. Where the energy is below zero, the defect would form until it had moved the Fermi level.", "The levels on the other sites are only for information, and are from r²SCAN's energies, counted from HSE06's valence-band top. On O3 it costs 0.07 eV more in mid-gap, and has (+3/+2) at 0.67 eV; (+2/−1) unsettled at 0.80 eV. On O4 it costs as much in mid-gap, and has (+1/−1) unsettled at 1.00 eV, though that isn't settled. On O4 the levels aren't settled, since the perfect crystal itself gains by the distortion that the defect sets off. So a lower state on another site may have been missed.", "These further numbers aren't settled. States at a charge of +2 and 0 aren't counted, since a carrier might trap itself more deeply. If they are counted, then by r²SCAN's own states, at +3, +2, +1, 0 and −1, (+3/0) lies 0.72 eV below the conduction-band bottom, the metastable (+3/+2) lies 0.71 eV below the conduction-band bottom and (0/−1) lies 0.71 eV below the conduction-band bottom.", "Another form of this crystal is 3 meV per atom lower, so this one may be unstable to a distortion that this supercell can't hold.", "The remaining notes are on the crystal's structure and ground state.", "At its size, the gap in r²SCAN is typically 20 to 40% too narrow, by our tests, and can be under half the real one."]}, "run_times": {"this_property": ["Our DFT code, r²SCAN single point (48 atoms, 24 k-points): 17 s on 4 vCPUs (AMD EPYC).", "Our DFT code, HSE06 single point with band energies, 2 runs (48 atoms, 24 k-points): 2.1 min (bands at 1 k-point) and 3.0 min (bands at 2 k-points) on 32 vCPUs (AMD EPYC).", "Our DFT code, r²SCAN single point with band energies (48 atoms, 45 k-points, bands at 4 k-points): 8 s on 16 vCPUs (AMD EPYC).", "Our DFT code, r²SCAN DFPT Γ-point phonons, permittivity and Born charges with their ground state (48 atoms, 81 k-points, 81-point k-mesh for the density and further k-points of its own for the field's response): 5.2 min on 16 vCPUs (AMD EPYC 9R45).", "pydefect, finite-size charge corrections, 93 runs: 2 to 3 s each on 4 vCPUs, summing to 3.6 min.", "Its runs, timed or not, include those on the perfect crystal, and any on an element, but not those behind its hull of competing phases."]}}